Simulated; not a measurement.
{"formula": "SrCaNF", "space_group": "R3m", "property": "infrared spectrum", "method": {"name": "r²SCAN, from the harmonic vibrations at Γ and the Born charges", "program": "dft", "known_error": "In our tests of r²SCAN on 200 measured infrared and Raman lines of 41 crystals, half of the frequencies were within 1.6% and nine in ten within 7%, soft ones worst, but no intensity was compared with a measurement."}, "notes": ["By symmetry, the optical modes are 3A1 + 3E, seen in both Raman and infrared spectra.", "Only a few kinds of bond are examined in naming a mode's motion, so it may also stretch others.", "The lines are at their harmonic, transverse frequencies. Stability away from Γ wasn't calculated. Intensities are areas, averaged over directions and for a mole of the formula as it's written. A relative one has the largest as 100. Brackets give the direction of the field that is absorbed. Only the main shares of the kinetic energy are given.", "The remaining notes are on the crystal's structure and ground state.", "The gap in r²SCAN is typically 20 to 30% too narrow, by our tests."], "values": {"infrared_active_lines": 6, "strongest_line_cm-1": 316, "its_intensity_km_per_mol": 1673, "total_intensity_km_per_mol": 2750, "highest_polar_longitudinal_frequency_cm-1": 519, "lines": [{"frequency_cm-1": 130, "symmetry": "E (⊥ c)", "relative_intensity": 31, "raman_active": true, "kinetic_energy": "F 85%"}, {"frequency_cm-1": 143, "symmetry": "E (⊥ c)", "relative_intensity": 0, "raman_active": true, "kinetic_energy": "Ca 65%, Sr 33%"}, {"frequency_cm-1": 180, "symmetry": "A1 (∥ c)", "relative_intensity": 21, "raman_active": true, "kinetic_energy": "F 81%"}, {"frequency_cm-1": 281, "symmetry": "A1 (∥ c)", "relative_intensity": 0, "raman_active": true, "kinetic_energy": "Ca 67%, Sr 31%"}, {"frequency_cm-1": 316, "symmetry": "E (⊥ c)", "relative_intensity": 100, "raman_active": true, "kinetic_energy": "N 89%", "motion": "stretches Ca–N and Sr–N"}, {"frequency_cm-1": 459, "symmetry": "A1 (∥ c)", "relative_intensity": 12, "raman_active": true, "kinetic_energy": "N 87%", "motion": "stretches Sr–N and Ca–N"}]}, "structure": {"cell": {"a": 3.644, "c": 17.791}, "sites": [["Sr", "3a", 0, 0, 0], ["Ca", "3a", 0, 0, 0.4805], ["N", "3a", 0, 0, 0.7462], ["F", "3a", 0, 0, 0.2378]], "relaxed_in": "r²SCAN", "starting_structure": "a calculated one from the Open Quantum Materials Database"}, "ground_state": {"method": "r²SCAN", "program": "dft", "energy_above_hull_meV_per_atom": 21, "magnetic_order": "none"}, "notes_on_the_results": {"notes": ["The Born charges, as means over directions and each element's atoms, are 2.28 for Sr, 2.18 for Ca, −2.88 for N and −1.59 for F. A line's dipole needn't follow from the mean Born charges, since their principal values run from −3.36 to −1.90 for N."]}, "run_times": {"this_property": ["r²SCAN DFPT Γ-point phonons, permittivity and Born charges with their ground state (4 atoms, 242 k-points, further k-points of its own for the field's response): 27 s on 4 vCPUs (Intel Xeon)."]}}